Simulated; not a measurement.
{"formula": "Hf4Ni3Ir", "space_group": "Pmm2", "property": "electric field gradients and quadrupole couplings", "method": {"name": "r²SCAN", "program": "our DFT code", "known_error": "These runs use's own PAW data, which differ from the ground state's."}, "notes": ["The gradients are for atoms at rest. Vzz is the tensor's principal value of largest size. A coupling is the size of eQVzz/h, for the isotope's tabulated quadrupole moment Q (Stone, IAEA, INDC(NDS)-0833, 2021). A site's number counts its element's sites in the structure's order.", "Spin–orbit coupling is left out, which can move the gradients at and beside Hf and Ir. In our tests it moved some heavy elements' by next to nothing, and Bi's in Bi₂Se₃ by over half."], "structure": {"cell": {"a": 3.252, "b": 4.14, "c": 9.846}, "sites": [["Hf", "1a", 0, 0, 0], ["Hf", "1b", 0, 0.5, 0.2894], ["Hf", "1c", 0.5, 0, 0.5047], ["Hf", "1d", 0.5, 0.5, 0.7797], ["Ni", "1a", 0, 0, 0.7234], ["Ni", "1b", 0, 0.5, 0.5615], ["Ni", "1c", 0.5, 0, 0.2385], ["Ir", "1d", 0.5, 0.5, 0.0575]], "relaxed_in": "r²SCAN", "starting_structure": "a calculated one from the Alexandria database"}, "values": {"sites": {"Hf1": {"Vzz_1e21_V_per_m2": 10.8, "asymmetry": 0.32, "isotope": "177Hf", "quadrupole_coupling_size_MHz": 876, "highest_NQR_line_MHz": 186}, "Hf2": {"Vzz_1e21_V_per_m2": -6.89, "asymmetry": 0.39, "isotope": "177Hf", "quadrupole_coupling_size_MHz": 561, "highest_NQR_line_MHz": 118}, "Hf3": {"Vzz_1e21_V_per_m2": -4.29, "asymmetry": 0.69, "isotope": "177Hf", "quadrupole_coupling_size_MHz": 350, "highest_NQR_line_MHz": 71.1}, "Hf4": {"Vzz_1e21_V_per_m2": -8.32, "asymmetry": 0.52, "isotope": "177Hf", "quadrupole_coupling_size_MHz": 678, "highest_NQR_line_MHz": 141}, "Ni1": {"Vzz_1e21_V_per_m2": 4.91, "asymmetry": 0.11, "isotope": "61Ni", "quadrupole_coupling_size_MHz": 19.2, "highest_NQR_line_MHz": 9.65}, "Ni2": {"Vzz_1e21_V_per_m2": 4.49, "asymmetry": 0.21, "isotope": "61Ni", "quadrupole_coupling_size_MHz": 17.6, "highest_NQR_line_MHz": 8.86}, "Ni3": {"Vzz_1e21_V_per_m2": 4.0, "asymmetry": 0.11, "isotope": "61Ni", "quadrupole_coupling_size_MHz": 15.7, "highest_NQR_line_MHz": 7.85}, "Ir": {"Vzz_1e21_V_per_m2": 26.2, "asymmetry": 0.3, "Vzz_axis": "along a", "isotope": "191Ir", "quadrupole_coupling_size_MHz": 517, "highest_NQR_line_MHz": 262}}}, "ground_state": {"method": "r²SCAN", "program": "our DFT code", "energy_above_hull_meV_per_atom": 12, "magnetic_order": "none"}, "notes_on_the_results": {"notes": ["By Löwdin's projections in our DFT code, Ir's d orbitals hold 8.02 electrons, and dxy + dx²−y² − (dxz + dyz)/2 − dz² is −0.02, with z along the axis of Vzz. These counts move charge from anions to cations, so they compare only between sites with like neighbours, and to about 0.03 electron. A positive imbalance makes Vzz more positive, but uneven p orbitals, which aren't counted, often outweigh it.", "The gradient at Ir is less sure than the known error says.", "The gradient at Ni1, Ni2 and Ni3 is less sure than the known error says. In our repeats of gradients over 0.3 × 10²¹ V/m² that passed our other checks, our DFT code's and VASP's sizes differed by over a quarter at 17 of 48 sites of Ni, against 4% of the sites of most other elements.", "At Hf1, Hf2, Hf3, Hf4, Ni1, Ni2 and Ni3, a coarser mesh of k-points may change the gradient by up to a quarter, or by 0.04 × 10²¹ V/m² where it is small."]}, "run_times": {"this_property": ["Our DFT code, r²SCAN single point with electric field gradients (8 atoms, 2,856 k-points): 94 s on 16 vCPUs (Intel Xeon).", "Our DFT code, r²SCAN single point with electric field gradients on a coarser k-mesh as a check (8 atoms, 1,430 k-points): 3.0 min on 4 vCPUs (Intel Xeon).", "Our DFT code, r²SCAN single point (8 atoms, 672 k-points): 1.8 min on 4 vCPUs (AMD EPYC).", "Together these used 44 vCPU-minutes."]}}